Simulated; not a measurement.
{"formula": "MgZn6Al2", "space_group": "Immm", "property": "optical response and colour of a metal", "method": {"name": "r²SCAN", "program": "dft", "known_error": "In our tests on 21 metals, its reflectance near 633 nm missed the measured one by 4 percentage points in the median, but by 19 to 28 in copper, TiN and AuAl₂, and in an earlier test by 38 in VN."}, "notes": ["The spectrum is that of independent particles, without local fields or spin–orbit coupling. The free electrons' damping isn't calculated, but taken as 0.1 eV. The transitions between bands are smeared by 0.1 eV, and their lifetimes, which would smooth peaks and dips, are left out.", "A reflectance is a flat surface's at normal incidence, and the colour is that of its mirror reflection in daylight. They and ε are means over polarisations. The film is free-standing and has that mean ε, and the sunlight is AM1.5G. The sphere is far smaller than the wavelength, and a value for a range is a mean over photon energy.", "The lowest plasmon is taken as the first energy at which ε₁ rises through zero with an ε₂ under 2, or under 5 if that zero is sharp. The strongest peak of energy loss can lie far higher. Over 8 eV ε₁ often grazes zero, so the plasmon can be many eV wide, and another zero could have counted. Its energy hasn't been tested against measurement."], "structure": {"cell": {"a": 3.039, "b": 7.281, "c": 12.83}, "sites": [["Mg", "2a", 0, 0, 0], ["Zn", "4h", 0, 0.1741, 0.5], ["Zn", "8l", 0, 0.3241, 0.3243], ["Al", "4j", 0.5, 0, 0.3545]], "relaxed_in": "r²SCAN", "starting_structure": "a calculated one from the Alexandria database"}, "values": {"unscreened_plasma_energy_of_free_electrons_eV": 7.27, "least_unscreened_plasma_energy_over_polarisations_eV": 6.84, "polarisation_of_plasmon_and_onset": "along a", "lowest_plasmon_eV": 12.86, "interband_onset_eV": null, "reflectance_percent": {"450 nm": 82, "550 nm": 82, "633 nm": 83, "650 nm": 83}, "permittivity_at_633_nm": {"ε1": -38, "ε2": 31}, "interband_ε2": {"0.5 eV": 107, "0.75 eV": 71, "1 eV": 76, "1.25 eV": 77, "1.5 eV": 60, "2 eV": 29, "3 eV": 11, "5 eV": 1.9}, "plasmonic_quality_−ε1/ε2_at_633_nm": 1.2, "colour_CIELAB": {"L*": 93, "a*": 1, "b*": 0, "C*": 1}, "sunlight_absorbed_by_an_opaque_piece_percent": 18, "daylight_through_a_10_nm_film_percent": 11, "width_of_hyperbolic_range_eV": 0.0, "absorption_of_a_small_sphere_in_water_um2_per_um3": {"400 to 700 nm": 5.6, "700 to 1350 nm": 1.6}, "mean_interband_ε2_from_800_to_2500_nm": 76}, "ground_state": {"method": "r²SCAN", "program": "dft", "energy_above_hull_meV_per_atom": 73, "magnetic_order": "none"}, "notes_on_the_results": {"notes": ["The free electrons' plasma energy is 7.27 eV (7.9 along a, 7.0 along b and 6.8 along c). The plasmon is given for light polarised along a, where the crystal conducts best. With the transitions between bands, the lowest plasmon lies at 12.86 eV, where that polarisation's ε₁ rises through zero and ε₂, with the free electrons' part, is 0.49.", "For light polarised along a, the ε₂ of the transitions between bands is already over 1 at 0.3 eV, the lowest energy that is looked at, so no onset is given. A clear window, in which it stays under 1 just above the plasmon, is looked for only where the plasmon lies under 5 eV.", "At 633 nm, depending on the polarisation, it reflects 85% along a, 82% along b and 82% along c, a contrast of 3 points.", "The absorption of a small sphere of it in water has no strong, clear peak between 0.5 and 5 eV, but rises to 61 μm² per μm³ by 5 eV. The sphere's plasmon needs ε₁ near −3.5 and a small ε₂.", "The remaining notes are on the crystal's structure and ground state.", "The crystal's relaxation began in space group C2/m with 9 atoms in the primitive cell, and ended within 0.03 Å of the higher symmetry of space group Immm."]}, "run_times": {"this_property": ["r²SCAN single point with independent-particle optics (9 atoms, 480 k-points, 240-point k-mesh for the optics, 91 bands, k·p interpolation between the k-points): 84 s on 4 vCPUs (AMD EPYC)."]}}